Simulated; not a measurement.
{"formula": "ZrVAs", "space_group": "I4/mmm", "property": "magnetic moments under pressure", "method": {"name": "r²SCAN, from cells of slightly less and more volume with the shape and atoms relaxed, at 0 K", "program": "dft", "known_error": "In our tests of r²SCAN on three strongly magnetic metals, the net moment's fall with pressure was within 12% of the measured one in two of them, but three times too small in YFe₂, and in 29 crystals whose d ln m/d ln V was 1 or more, another meta-GGA found no magnetic order in half, and typically differed by a factor of two in the rest."}, "notes": ["r²SCAN can give V, Cr or Mn moments that are too large, or that the real metal lacks, and may then make it far too soft. In one test, on ten metals in which a third or more of the atoms were of those elements and had at least 1 μB, three bulk moduli were 24 to 43% below the measured ones, and the rest within 18%."], "caution": "The crystal's structure or ground state is in some doubt; see the notes after the results.", "structure": {"cell": {"a": 3.769, "c": 14.209}, "sites": [["Zr", "4e", 0, 0, 0.1742], ["V", "4c", 0, 0.5, 0], ["As", "4e", 0, 0, 0.3729]], "relaxed_in": "r²SCAN", "starting_structure": "a calculated one, made by putting other elements into a structure from the Materials Project or the Crystallography Open Database and relaxing it with the learned potential PET-OMat"}, "values": {"log_moment_slope_with_log_volume": 4.14, "hydrostatic_bulk_modulus_GPa": 145}, "ground_state": {"method": "r²SCAN", "program": "dft", "energy_above_hull_meV_per_atom": 0, "magnetic_order": "antiferromagnetic"}, "notes_on_the_results": {"notes": ["With 2% less and more volume (steps of 0.02 in ln V), and the shape and atoms relaxed, in the same magnetic order, the pressure changes by +3.03 and −2.76 GPa, which is a bulk modulus of 145 GPa. Each 1% of volume changes a by 0.35% and c by 0.30%.", "The integral of the spin density's size, which is 0.46 μB per atom, changes by −8.44% when squeezed and by +8.11% when stretched, so d ln m/d ln V is 4.14.", "The remaining notes are on the crystal's structure and ground state.", "Only some starts reach its moments, and DFT often gives such a metal moments that the real one lacks, so this one's may not be real."]}, "run_times": {"this_property": ["r²SCAN relaxation in a fixed cell, 5 runs (6 atoms, 1,125 k-points, spin-polarised): from 11 s (2 steps) to 25 s (3 steps) on 16 vCPUs, summing to 99 s."]}}